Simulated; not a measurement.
{"formula": "Mg3Mn2O8", "space_group": "Cmce", "property": "lattice thermal conductivity", "of": {"temperature_K": 300}, "method": {"name": "the phonons' Boltzmann equation with three-phonon, four-phonon and isotope scattering but none by spins, and wave-like tunnelling between branches, on forces from r²SCAN+U", "program": "The DFT code, phono3py 4.13 and FourPhonon 1.3, with our own scripts for the force constants", "known_error": "In our test of r²SCAN near 300 K on 44 crystals that are bonded in three dimensions, it lay typically 13% above single crystals' measured values and 50% above polycrystals', and one in ten was off by a factor of 2. None of those was a metal or a magnet, or held hydrogen."}, "notes": ["The crystal is taken as perfectly ordered, and any mixing of its elements on one kind of site, as in a solid solution, would usually lower the conductivity, and greatly if their masses differ widely.", "The conductivity is a mean over directions, for the perfect lattice as it is at 0 K, whether or not that survives to this temperature.", "The force constants were fitted to the forces in 28 randomly displaced supercells, with Born charges found by perturbation theory with PBEsol+U, on the crystal as relaxed in that, with a U of 3.9 eV on Mn.", "The forces are those of the antiferromagnetic state that was calculated, at 0 K. Heat that the spins carry is left out, and so is their scattering of phonons. That scattering would lower the lattice's part, above all where the spins are disordered. In our test at 300 K, MnF₂, MnO and MnTe, and NiO and Fe₂O₃ with a U, came out at 0.7 to 1.4 times their measured conductivities, but Cr₂O₃ at 3.4 times.", "The strongest bonds set the cubic forces' share, which says little of a loosely held atom.", "The carriers' medians are weighted by the heat that each mode carries, and that of the free path needn't be the product of the other two. These medians follow whichever modes still carry the heat, so more scattering can raise them.", "Branches are counted from the lowest at each wavevector.", "The phonons' mesh has 210 wavevectors, and a listed mode's share of the heat is that of all its equivalent wavevectors together. The modes nearest Γ also stand for the longer waves that the mesh misses, so their shares, and those of the lowest frequencies, depend on the mesh.", "Tunnelling between branches is in the conductivity, and is left out of the shares of the heat and of the medians.", "An element's sites are numbered in the order in which the structure lists them.", "The heat capacity and the diffusivity too are the vibrations' alone.", "Wavevectors q are in the reciprocal axes of the conventional cell.", "The remaining notes are on the crystal's structure and ground state.", "In our tests on oxides, the gap in r²SCAN with a U missed measured ones by 0.5 eV on average, and was about as often too wide as too narrow.", "r²SCAN+U can choose the wrong magnetic order, or give one to a crystal that really has none."], "values": {"conductivity_W_per_m_K": 8.8, "conductivity_by_axis_W_per_m_K": {"a": 8.9, "b": 7.9, "c": 9.7}, "isotopically_pure_conductivity_W_per_m_K": 8.9, "conductivity_in_100_nm_grains_W_per_m_K": 5.7, "conductivity_by_axis_within_one_100_nm_grain_W_per_m_K": {"a": 6.1, "b": 4.7, "c": 6.2}, "frequency_below_which_heat_is_carried_in_100_nm_grains_cm-1": {"50%": 102, "90%": 253}, "percent_of_heat_by_the_lowest_three_branches_in_100_nm_grains": 65, "lattice_thermal_diffusivity_mm2_per_s": 3.2, "isochoric_heat_capacity_MJ_per_m3_K": 2.8, "heat_carriers": {"median_free_path_nm": 39, "median_speed_km_per_s": 4.0, "median_lifetime_ps": 10, "percent_of_heat_capacity_that_carries_half_the_heat": 0.68}, "frequency_below_which_heat_is_carried_cm-1": {"50%": 83, "90%": 194}, "percent_of_heat_by_frequency_cm-1": {"0 to 50": 18, "50 to 100": 46, "100 to 150": 21, "150 to 200": 5, "200 to 250": 3, "250 to 300": 2, "over 300": 4}, "percent_of_heat_by_branch": {"1": 27, "2": 27, "3": 23, "4": 5, "5": 4, "6": 0, "7 to 78": 14}, "modes_that_carry_the_most_heat": [{"branch": 3, "at": "q = (0, 1/3, 0)", "equivalent_wavevectors": 2, "frequency_cm-1": 76, "speed_km_per_s": 7.2, "lifetime_ps": 20, "percent_of_heat": 3.9}, {"branch": 3, "at": "q = (0, 1/3, 1/5)", "equivalent_wavevectors": 4, "frequency_cm-1": 93, "speed_km_per_s": 6.6, "lifetime_ps": 15, "percent_of_heat": 3.7}, {"branch": 1, "at": "q = (0, 0, 1/5)", "equivalent_wavevectors": 2, "frequency_cm-1": 32, "speed_km_per_s": 3.9, "lifetime_ps": 85, "percent_of_heat": 3.7}, {"branch": 1, "at": "q = (0, 1/3, 0)", "equivalent_wavevectors": 2, "frequency_cm-1": 38, "speed_km_per_s": 3.7, "lifetime_ps": 68, "percent_of_heat": 3.5}, {"branch": 2, "at": "q = (1/7, 0, 0)", "equivalent_wavevectors": 2, "frequency_cm-1": 37, "speed_km_per_s": 4.6, "lifetime_ps": 57, "percent_of_heat": 3.4}, {"branch": 2, "at": "q = (0, 0, 1/5)", "equivalent_wavevectors": 2, "frequency_cm-1": 38, "speed_km_per_s": 4.6, "lifetime_ps": 55, "percent_of_heat": 3.4}, {"branch": 2, "at": "q = (1/7, 1/3, 1/5)", "equivalent_wavevectors": 8, "frequency_cm-1": 65, "speed_km_per_s": 4.1, "lifetime_ps": 19, "percent_of_heat": 3.2}, {"branch": 3, "at": "q = (1/7, 0, 1/5)", "equivalent_wavevectors": 4, "frequency_cm-1": 86, "speed_km_per_s": 7.2, "lifetime_ps": 12, "percent_of_heat": 3.0}], "heat_capacity_weighted_anharmonic_linewidth_percent_of_frequency": 1.6, "cubic_forces_at_classical_thermal_displacements_percent_of_harmonic": 17, "four_phonon_percent_of_heat_carrying_phonons_scattering": 4, "tunnelling_percent_of_conductivity": 7}, "structure": {"cell": {"a": 6.03, "b": 11.301, "c": 8.221}, "sites": [["Mg", "4a", 0, 0, 0], ["Mg", "8e", 0.25, 0.1367, 0.25], ["Mn", "8f", 0, 0.12, 0.6202], ["O", "8f", 0, 0.0039, 0.2472], ["O", "8f", 0, 0.2467, 0.7281], ["O", "16g", 0.2278, 0.1187, 0.5029]], "relaxed_in": "r²SCAN+U (U = 1.7 eV on Mn)", "starting_structure": "a guess, made by putting other elements into another crystal's structure, and relaxing or resizing it with learned potentials"}, "ground_state": {"method": "r²SCAN+U", "program": "dft", "energy_above_hull_meV_per_atom": 205, "magnetic_order": "antiferromagnetic"}, "notes_on_the_results": {"notes": ["The conductivity would be 4% higher without four-phonon scattering, and unchanged in the relaxation-time approximation.", "Our own correction for the longest sound waves, which phono3py's mesh samples poorly, gives 18% of the conductivity.", "The grains' walls are taken to scatter every phonon. The conductivity in grains includes 0.60 W/(m K) of tunnelling, which was calculated again with the walls' scattering added to the modes' widths. The values by axis within one grain include tunnelling.", "Tunnelling isn't calculated again for the mean values without four-phonon scattering and with one isotope of each element, but is held at 0.59 W/(m K).", "By the fitted force constants, the lowest optical mode at Γ is 133 cm⁻¹, moving the atoms mostly along b, with 40% of its kinetic energy on Mn, 33% on O (20% on O2 and 12% on O1) and 27% on Mg (27% on Mg2); and the lowest mode of the waves that double the cell, at q = (0, 0, 1/2), is 78 cm⁻¹, moving the atoms mostly along b, with 40% of its kinetic energy on O (19% on O3 and 11% on O2), 34% on Mn and 26% on Mg (17% on Mg2). A mode can be low because its atoms are heavy, so these shares needn't show which atom is held most loosely.", "A separate calculation of its harmonic spectrum, by frozen waves, found no imaginary mode at its own wavevectors."]}, "run_times": {"this_property": ["Drawing of randomly displaced supercells: 5 s on 4 vCPUs (AMD EPYC).", "r²SCAN+U single point, 32 runs (spin-polarised): from 84 s (208 atoms, 3 k-points) to 5.3 min (260 atoms, 6 k-points) on 16 vCPUs, summing to 88 min.", "PBEsol+U single point, 2 runs (52 atoms, 16 k-points, spin-polarised): 28 to 37 s each on 4 vCPUs (Intel Xeon).", "PBEsol+U single point (52 atoms, 72 k-points, spin-polarised): 22 s on 16 vCPUs (AMD EPYC).", "PBEsol+U search for the lowest filling of the orbitals (52 atoms, 8 k-points, spin-polarised, light settings): 49 s on 4 vCPUs (Intel Xeon).", "PBEsol+U relaxation (52 atoms, 16 k-points, spin-polarised, 5 steps): 17 s on 16 vCPUs (AMD EPYC).", "PBEsol+U single point with band energies, 2 runs (52 atoms, 72 k-points, spin-polarised): 33 s (bands at 4 k-points) and 37 s (bands at 42 k-points) on 16 vCPUs.", "PBEsol+U DFPT permittivity and Born charges with their ground state (52 atoms, 54 k-points, further k-points of its own for the field's response, spin-polarised): 1.8 min on 16 vCPUs (AMD EPYC).", "phono3py and FourPhonon, phonon Boltzmann transport with three-phonon scattering and randomly sampled four-phonon processes, after a fit of force constants to given forces (26 atoms, 210 three-phonon q-points): 4.5 min on 16 vCPUs (AMD EPYC).", "Together these used 26 vCPU-hours."]}}